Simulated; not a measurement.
{"formula": "Mg2Ni3P", "space_group": "R-3m", "property": "plasma frequency and Fermi velocity", "method": {"name": "r²SCAN", "program": "The DFT code and BoltzTraP2 26.3.1", "known_error": "In our tests on 28 metals, its plasma frequencies missed the measured ones by 13% in the median and were mostly too high, most of all in the magnets Fe and FeSn, at 1.7 and 2.6 times the measured."}, "notes": ["BoltzTraP2 interpolated the bands from 781 irreducible k-points. The sums over the Fermi surface are at 300 K, without spin–orbit coupling. The plasma frequency is Drude's, unscreened. All electrons are taken to have one mean free path λ, which isn't calculated. Correlations that make electrons heavier are left out."], "values": {"plasma_frequency_eV": 5.0, "rms_fermi_velocity_1e5_m_per_s": 4.87, "resistivity_times_mean_free_path_1e-16_ohm_m2": 10.5, "lowest_plasma_frequency_eV": 3.67, "highest_plasma_frequency_eV": 6.93, "resistivity_times_mean_free_path_along_best_axis_1e-16_ohm_m2": 6.03, "resistivity_times_mean_free_path_along_worst_axis_1e-16_ohm_m2": 16.7}, "structure": {"cell": {"a": 4.932, "c": 10.767}, "sites": [["Mg", "6c", 0, 0, 0.3742], ["Ni", "9d", 0.5, 0, 0.5], ["P", "3a", 0, 0, 0]], "relaxed_in": "r²SCAN", "starting_structure": "a calculated one from the Materials Project"}, "ground_state": {"method": "r²SCAN", "program": "dft", "energy_above_hull_meV_per_atom": 0, "magnetic_order": "none"}, "notes_on_the_results": {"notes": ["The plasma frequency is 3.67 eV in the ab plane and 6.93 along c, with a root mean square of 5.00.", "The resistivity times λ is 16.7 × 10⁻¹⁶ Ω m² in the ab plane and 6.03 along c, with a harmonic mean of 10.5."]}, "run_times": {"this_property": ["r²SCAN single point with band energies, 4 runs (6 atoms, 676 k-points): from 11 s (bands at 320 k-points) to 18 s (bands at 288 k-points) on 4 vCPUs, summing to 53 s.", "r²SCAN single point with band energies (6 atoms, 676 k-points, bands at 781 k-points): 11 s on 16 vCPUs (AMD EPYC).", "BoltzTraP2, band interpolation and Boltzmann transport, 3 runs (6 atoms, 5 bands): from 7 s (116 irreducible k-points) to 9 s (781 irreducible k-points) on 4 vCPUs (Intel Xeon), summing to 23 s.", "Together these used 8.0 vCPU-minutes."]}}